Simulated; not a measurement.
{"material": "amorphous Sb₂₇Te₃₈Se₃₅", "family": "infrared chalcogenide glasses", "design": {"base": "Se", "second": "Sb", "second_percent": 27, "third": "Te", "third_percent": 38, "fourth": null, "fourth_percent": 0}, "nominal_atomic_percent": {"Sb": 27.0, "Se": 35.0, "Te": 38.0}, "method": "One cell of this glass, which learned potentials quenched from the melt and DFT then relaxed. One cell's values scatter about the glass's. The melts were cooled under a load, which was chosen to bring six trial glasses near their measured densities. So fast a quench leaves more disorder than a real glass has, and the composition may really crystallise or unmix. The cells were relaxed in r²SCAN+rVV10 at one k-point, without spin, first by VASP and then more tightly by our DFT code, which moved this cell's atoms by up to 0.59 Å. The density, the neighbours, the spectrum and HSE06's levels are our DFT code's, of the cells as it left them. The moduli, the formation energy and any dielectric constant are VASP's, of the cells as VASP had left them. A cell counts as relaxed if no force is over 0.15 eV/Å. A learned potential proposes how the ions follow a strain or a field, and directions in which it slides are pinned. That can leave one cell's modulus a fifth too high. The moduli are Voigt's averages, an upper bound. Neighbours are counted within 0.4 Å of the sum of their covalent radii but not across four-membered rings, and their means are over the atoms. The mean bond length averages each kind of bond's median. The formation energy is from the elements' crystals and molecules, whose runs had their own cutoff and k-meshes, with no correction. The electrons' responses are plain r²SCAN's. The spectrum is our DFT code's, of independent electrons on a 2×2×2 mesh, with the empty bands raised by HSE06's shift. Tauc's line is fitted where α is 100,000 to 400,000 per cm. The index is at 1550 nm, from that spectrum alone. The index leaves out the defects' absorption, below the Tauc gap or under 0.25 eV in r²SCAN. From that cut up to the foot of the range of Tauc's fit, or to 0.2 eV above the cut if that is higher, ε₂ is capped by a curve of Tauc's form, (1 − cut/E)², which is scaled to meet the spectrum there, so that ε₂ falls to zero with no step. That shape is a choice. The cut, and the share of ε₂ that the cap keeps, are the whole glass's. A nearly gapless cell's index can be a fifth from the others'. In plain r²SCAN this cell's gap is 0.78 eV at Γ, but 0.55 eV on the spectrum's mesh, so a gap at Γ overstates its band gap.", "check_against_measurements": {"summary": "Against measurements on chalcogenide films and glasses, this method's mean error, and its root-mean-square error in a change, were: density 3% low and 4% (32 cases, and 1 with no value); Young's modulus 14% low and 20% (32 cases); index 7% high and 11% (18 cases); dielectric constant κ 4% high and 24% (8 cases, and 2 with no value); Tauc gap 22% low and 29% (27 cases). Over amorphous materials of all sorts, they were 1% high and 2% for 50 bond lengths, and 1% high and 13% for 53 coordination numbers. Between like materials the Tauc gap did no better than predicting no change. There were too few cases to judge dielectric constant κ. No formation energy or thermal conductivity was compared. The check didn't have the cap on the spectrum, or our DFT code's relaxation, spectra and levels, so the errors with those are untested.", "properties": {"density": {"bar": "met", "least_change_taken_as_resolved": "10%"}, "Young's modulus": {"bar": "missed, with an error in a change of 20%, against a bar of 13% and 44% for predicting no change", "least_change_taken_as_resolved": "22%"}, "refractive index": {"bar": "missed, with an error in a change of 11%, against a bar of 3.5% and 22% for predicting no change", "least_change_taken_as_resolved": "13%"}, "mean bond length": {"bar": "missed, with an error in a change of 2.7% among films, against a bar of 2% and 22% for predicting no change", "least_change_taken_as_resolved": "4%"}, "mean coordination number": {"bar": "missed, with an error in a change of 13% (15% among films), against a bar of 10% and 69% for predicting no change", "least_change_taken_as_resolved": "17%"}}, "failed": {"Tauc gap, between like materials": "an error in a change of 29%, against a bar of 9% and 24% for predicting no change"}}, "atoms_in_the_cell": {"Sb": 28, "Se": 36, "Te": 39}, "density_g_per_cm3": 5.542, "youngs_modulus_gpa": null, "mean_coordination": 2.35, "mean_bond_length_angstrom": 2.718, "formation_energy_ev_per_atom": -0.06, "refractive_index": 4.098, "tauc_gap_ev": 0.814, "bulk_modulus_gpa": null, "shear_modulus_gpa": null, "hse06_gap_between_levels_at_gamma_ev": 1.114, "failures": ["It gave no response to a field. As VASP had left it, its electrons didn't converge along every axis, and its response is left out."], "structure_from_the_learned_potential": {"cubic_cell_side_angstrom": 14.893, "positions_angstrom": {"Sb": [[0.116, 4.095, 1.275], [10.488, 11.048, 0.236], [3.447, 8.961, 9.387], [2.468, 5.126, 9.14], [11.829, 8.416, 6.328], [4.356, 13.594, 2.839], [6.889, 14.409, 11.374], [10.51, 13.919, 12.751], [6.733, 1.721, 4.811], [11.181, 11.713, 8.493], [4.293, 2.585, 0.083], [0.845, 6.275, 5.846], [7.464, 12.398, 5.254], [11.319, 0.376, 1.834], [8.649, 4.209, 2.353], [8.125, 1.66, 14.641], [0.025, 11.01, 5.891], [11.93, 7.419, 14.728], [0.675, 5.372, 12.687], [8.374, 7.897, 1.204], [7.279, 7.45, 6.245], [10.96, 11.779, 4.118], [5.449, 6.13, 13.832], [13.379, 5.073, 9.566], [1.794, 13.628, 11.458], [9.735, 4.622, 6.613], [3.891, 9.433, 5.292], [4.146, 11.107, 13.708]], "Se": [[7.259, 5.064, 7.25], [2.653, 0.045, 9.421], [6.018, 12.629, 0.019], [9.626, 6.698, 5.029], [1.387, 9.131, 4.544], [8.888, 13.077, 9.007], [4.101, 12.411, 11.414], [0.651, 6.968, 8.398], [12.714, 9.78, 0.542], [3.08, 1.524, 2.154], [7.015, 6.609, 10.728], [9.532, 8.778, 13.872], [6.576, 6.74, 3.709], [6.658, 2.478, 1.989], [13.006, 3.565, 2.803], [13.578, 4.272, 14.028], [5.753, 14.679, 13.801], [5.527, 8.683, 0.257], [9.755, 10.193, 6.896], [7.863, 5.612, 14.755], [8.998, 1.088, 11.891], [9.137, 10.579, 2.406], [9.154, 14.289, 0.602], [0.596, 3.632, 10.486], [10.25, 3.025, 0.646], [13.863, 6.912, 11.495], [13.67, 9.712, 7.78], [7.407, 14.321, 3.548], [0.837, 3.796, 6.693], [12.575, 9.72, 4.145], [5.878, 9.405, 12.844], [12.315, 12.752, 2.089], [9.311, 2.644, 4.565], [3.791, 5.065, 0.702], [13.28, 6.305, 5.184], [10.721, 6.749, 2.013]], "Te": [[12.736, 11.677, 12.12], [14.448, 7.017, 1.815], [12.338, 14.06, 10.522], [3.309, 6.731, 11.355], [0.55, 0.937, 0.807], [11.816, 3.284, 11.297], [3.986, 14.811, 5.426], [8.398, 12.085, 11.969], [0.264, 1.07, 8.53], [7.088, 1.56, 7.741], [4.268, 7.156, 7.393], [6.239, 3.617, 12.382], [5.339, 13.025, 7.018], [1.523, 7.695, 14.84], [4.472, 4.063, 5.371], [12.297, 13.879, 6.223], [4.474, 2.649, 7.801], [12.898, 2.701, 7.314], [2.018, 1.852, 13.304], [4.1, 7.311, 3.387], [4.214, 2.194, 11.084], [0.233, 14.273, 6.324], [14.032, 1.456, 3.864], [9.254, 14.351, 6.76], [2.295, 11.461, 7.765], [9.268, 5.174, 10.96], [0.759, 12.028, 14.334], [1.565, 12.959, 3.288], [12.85, 0.627, 14.37], [10.956, 1.784, 9.099], [0.924, 9.643, 12.835], [11.136, 9.866, 10.777], [8.061, 8.485, 9.284], [10.635, 6.549, 8.946], [1.396, 10.656, 1.841], [5.447, 11.03, 3.335], [5.944, 10.318, 9.686], [1.951, 2.866, 4.476], [0.465, 11.563, 9.939]]}}, "structure_relaxed_by_dft": {"cubic_cell_side_angstrom": 14.984, "positions_angstrom": {"Sb": [[0.174, 4.234, 1.627], [10.705, 10.697, 14.79], [3.195, 9.079, 9.395], [2.359, 4.995, 9.159], [11.803, 8.539, 6.173], [4.958, 13.209, 2.89], [7.413, 14.445, 11.455], [10.971, 13.951, 13.037], [7.144, 1.631, 4.609], [11.236, 11.935, 8.227], [4.383, 2.363, 0.022], [1.044, 6.212, 5.77], [7.811, 12.724, 5.698], [11.455, 0.16, 1.81], [8.903, 4.54, 2.107], [8.224, 1.603, 14.838], [14.977, 11.221, 5.976], [11.451, 6.907, 14.32], [0.755, 5.68, 13.003], [8.053, 7.964, 1.091], [7.266, 7.746, 5.9], [10.868, 11.591, 3.704], [5.234, 5.997, 13.922], [13.432, 5.396, 9.813], [1.482, 13.693, 11.555], [9.63, 4.822, 6.568], [3.612, 9.749, 5.349], [4.044, 11.28, 13.872]], "Se": [[7.204, 5.482, 7.19], [2.24, 0.115, 9.566], [6.242, 12.619, 14.845], [9.617, 6.841, 4.881], [1.067, 9.077, 4.918], [8.911, 13.39, 8.902], [3.934, 12.776, 11.733], [0.683, 6.929, 8.295], [12.734, 9.079, 0.065], [3.262, 0.925, 1.905], [6.945, 6.722, 10.754], [9.273, 8.61, 13.791], [6.264, 6.872, 3.592], [6.708, 2.344, 2.123], [13.287, 3.018, 2.943], [13.729, 4.664, 14.476], [6.029, 14.718, 13.842], [5.612, 8.739, 0.366], [9.833, 10.263, 6.698], [7.756, 5.515, 14.773], [9.426, 1.018, 12.199], [9.132, 10.611, 1.905], [9.283, 14.305, 0.559], [0.465, 3.763, 10.515], [10.361, 2.994, 0.648], [14.036, 7.163, 11.713], [13.519, 9.981, 7.756], [7.893, 14.299, 3.609], [0.888, 3.662, 6.473], [12.52, 9.621, 3.902], [5.664, 9.455, 12.941], [12.374, 12.613, 1.826], [9.571, 2.835, 4.761], [3.721, 4.814, 0.728], [13.584, 6.25, 4.881], [10.792, 6.469, 1.818]], "Te": [[12.816, 11.346, 11.886], [14.657, 6.863, 2.554], [12.656, 13.872, 10.692], [3.304, 6.733, 11.224], [0.864, 0.442, 0.89], [11.944, 3.71, 11.622], [4.195, 14.764, 5.238], [8.483, 11.976, 12.288], [14.826, 1.377, 8.708], [7.661, 2.384, 8.64], [4.3, 7.664, 7.208], [6.109, 3.696, 12.293], [5.533, 13.411, 7.218], [1.663, 7.709, 14.911], [4.785, 4.118, 5.56], [11.914, 13.798, 6.003], [4.982, 2.398, 7.786], [12.661, 2.953, 7.476], [2.188, 1.946, 13.231], [3.854, 7.757, 3.305], [3.94, 2.394, 11.024], [14.525, 14.299, 6.775], [14.643, 0.876, 3.389], [9.232, 0.43, 7.302], [2.27, 11.684, 7.739], [9.41, 5.623, 11.148], [0.533, 11.926, 14.552], [2.19, 12.606, 3.557], [12.89, 0.715, 14.44], [10.992, 2.074, 9.5], [1.24, 9.668, 12.966], [10.318, 10.105, 10.718], [7.678, 8.775, 9.411], [10.74, 7.25, 9.362], [1.015, 10.614, 1.986], [6.353, 10.921, 4.003], [5.589, 10.507, 10.121], [2.465, 2.904, 4.593], [0.507, 11.452, 9.988]]}}, "structure_as_vasp_had_left_it": {"cubic_cell_side_angstrom": 14.968, "positions_angstrom": {"Sb": [[0.203, 4.215, 1.608], [10.719, 10.796, 14.847], [3.255, 9.024, 9.441], [2.359, 5.091, 8.904], [11.765, 8.53, 6.17], [4.849, 13.372, 2.913], [7.039, 14.363, 11.568], [10.723, 13.853, 12.889], [7.097, 1.755, 4.667], [11.13, 11.911, 8.246], [4.394, 2.381, 0.205], [0.987, 6.274, 5.661], [7.74, 12.759, 5.675], [11.446, 0.129, 1.738], [8.947, 4.464, 2.068], [8.158, 1.546, 14.754], [14.92, 11.223, 5.962], [11.517, 7.022, 14.246], [0.886, 5.649, 12.967], [8.178, 7.978, 1.17], [7.301, 7.714, 5.895], [10.847, 11.614, 3.766], [5.242, 6.03, 14.054], [13.513, 5.266, 9.83], [1.604, 13.683, 11.497], [9.678, 4.811, 6.499], [3.616, 9.781, 5.321], [4.03, 11.109, 13.856]], "Se": [[7.223, 5.391, 7.09], [2.507, 0.077, 9.557], [6.131, 12.482, 0.003], [9.624, 6.825, 4.804], [1.061, 9.112, 4.829], [8.779, 13.279, 8.93], [4.005, 12.594, 11.688], [0.634, 7.004, 8.211], [12.752, 9.185, 0.137], [3.165, 1.014, 2.032], [7.074, 6.57, 10.786], [9.326, 8.653, 13.81], [6.313, 6.931, 3.547], [6.731, 2.472, 2.179], [13.225, 3.064, 2.896], [13.805, 4.67, 14.4], [5.843, 14.595, 13.997], [5.679, 8.692, 0.388], [9.77, 10.244, 6.631], [7.777, 5.573, 14.819], [9.118, 0.994, 12.138], [9.09, 10.672, 1.947], [9.251, 14.226, 0.537], [0.675, 3.725, 10.426], [10.314, 2.96, 0.464], [14.156, 7.114, 11.649], [13.471, 9.97, 7.757], [7.785, 14.403, 3.631], [0.754, 3.751, 6.472], [12.486, 9.627, 3.91], [5.767, 9.371, 12.932], [12.387, 12.575, 1.853], [9.617, 2.763, 4.807], [3.734, 4.848, 0.886], [13.517, 6.307, 4.776], [10.841, 6.439, 1.734]], "Te": [[12.746, 11.488, 11.873], [14.68, 6.884, 2.467], [12.385, 13.974, 10.529], [3.474, 6.605, 11.072], [0.716, 0.516, 0.761], [12.111, 3.536, 11.666], [4.112, 14.834, 5.346], [8.44, 11.974, 12.322], [0.014, 1.318, 8.692], [7.348, 2.302, 8.605], [4.301, 7.679, 7.174], [6.311, 3.694, 12.48], [5.482, 13.408, 7.256], [1.732, 7.737, 14.846], [4.6, 4.136, 5.417], [11.832, 13.848, 6.056], [4.698, 2.711, 7.838], [12.754, 2.822, 7.525], [2.282, 2.002, 13.242], [3.865, 7.727, 3.319], [4.33, 2.039, 11.265], [14.499, 14.288, 6.701], [14.552, 0.904, 3.336], [9.098, 0.363, 7.388], [2.247, 11.647, 7.713], [9.538, 5.544, 11.179], [0.67, 12.01, 14.488], [2.089, 12.684, 3.56], [12.941, 0.637, 14.388], [10.986, 2.026, 9.512], [1.143, 9.678, 12.899], [10.382, 10.007, 10.722], [7.762, 8.63, 9.392], [10.883, 7.225, 9.447], [1.041, 10.64, 1.957], [6.254, 11.008, 3.926], [5.699, 10.395, 10.104], [2.259, 2.847, 4.553], [0.469, 11.527, 9.955]]}}, "notes_on_the_results": {"why_null": "Values of youngs_modulus_gpa, bulk_modulus_gpa and shear_modulus_gpa that aren't known to be sound are left out."}, "run_times": ["melt and quench on a learned NEP in LAMMPS, and an anneal on PET-MAD-S 1.6, 6 runs (97 to 103 atoms): 1,283 to 1,475 s each on 4 vCPUs (AMD EPYC).", "r²SCAN+rVV10 relaxation in our DFT code, 6 runs (97 to 103 atoms): 69 to 425 s each on 8 vCPUs (AMD EPYC).", "r²SCAN optical spectrum and HSE06 levels in our DFT code, 6 runs (97 to 103 atoms): 115 to 325 s each on 16 vCPUs (AMD EPYC, Intel Xeon)."]}